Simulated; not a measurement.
{"formula": "C12H11BrO4S", "space_group": "P-1", "property": "Bader charges", "method": {"name": "r²SCAN+rVV10, with Bader's analysis of the density", "program": "our DFT code", "known_error": "In our tests on over 100 crystals, our DFT code's and VASP's mean charges of an element differed by 0.01 e in the median, and by about 0.3 e at most, in perchlorates, where our DFT code's match a calculation with all the electrons."}, "notes": ["Sites are numbered by element in the order of the structure's list, and are given only where an element's atoms differ by 0.05 e or more.", "A Bader charge is not an oxidation state: in a salt it's usually smaller, and in an alloy it also counts how the atoms share the space.", "Our own script averages the atoms' charges, and gives any maximum of the density on a bond between two like atoms of a non-metal or metalloid to those atoms.", "The remaining notes are on the crystal's structure and ground state.", "In a crystal of molecules, the gap in r²SCAN+rVV10 was typically 35 to 45% narrower than by G₀W₀ in our tests."], "caution": "The crystal's structure or ground state is in some doubt; see the notes after the results.", "structure": {"cell": {"a": 7.798, "b": 8.53, "c": 10.077, "alpha": 79.87, "beta": 78.5, "gamma": 68.17}, "sites": [["C", "2i", -0.0085, 0.277, 0.0581], ["C", "2i", 0.0067, 0.8789, 0.2623], ["C", "2i", 0.0189, 0.7135, 0.4875], ["C", "2i", 0.0499, 0.2315, 0.6367], ["C", "2i", 0.1381, 0.9383, 0.2908], ["C", "2i", 0.151, 0.7721, 0.5156], ["C", "2i", 0.2051, 0.8852, 0.4161], ["C", "2i", 0.2323, 0.0514, 0.2191], ["C", "2i", 0.3441, 0.0609, 0.303], ["C", "2i", 0.3972, 0.3378, 0.2309], ["C", "2i", 0.4787, 0.5815, 0.1506], ["C", "2i", 0.4756, 0.1527, 0.286], ["H", "2i", 0.0304, 0.6336, 0.8697], ["H", "2i", 0.0297, 0.6562, 0.0435], ["H", "2i", 0.032, 0.372, 0.4368], ["H", "2i", 0.0497, 0.082, 0.8329], ["H", "2i", 0.0992, 0.7982, 0.91], ["H", "2i", 0.2056, 0.732, 0.6117], ["H", "2i", 0.4126, 0.6583, 0.2349], ["H", "2i", 0.3809, 0.6129, 0.0783], ["H", "2i", 0.3999, 0.9077, 0.7855], ["H", "2i", 0.3931, 0.3975, 0.8986], ["H", "2i", 0.4784, 0.8562, 0.6166], ["O", "2i", 0.2495, 0.9932, 0.9722], ["O", "2i", 0.2373, 0.417, 0.213], ["O", "2i", 0.3282, 0.9622, 0.4241], ["O", "2i", 0.4667, 0.5963, 0.7974], ["S", "2i", 0.2326, 0.1372, 0.0472], ["Br", "2i", 0.2355, 0.3105, 0.6692]], "relaxed_in": "r²SCAN+rVV10", "starting_structure": "a measured one from the Crystallography Open Database"}, "values": {"mean_charges_e": {"C": 0.21, "H": 0.1, "O": -1.22, "S": 1.38, "Br": -0.11}, "charges_of_unlike_sites_e": {"C1": -0.21, "C2": 0.03, "C3": 0.02, "C4": -0.11, "C5": 0.0, "C6": 0.02, "C7": 0.43, "C8": -0.15, "C9": 0.48, "C10": 1.66, "C11": 0.41, "C12": -0.01, "H1": 0.08, "H2": 0.08, "H3": 0.1, "H4": 0.14, "H5": 0.09, "H6": 0.09, "H7": 0.06, "H8": 0.08, "H9": 0.16, "H10": 0.06, "H11": 0.11, "O1": -1.34, "O2": -1.24, "O3": -1.16, "O4": -1.16}, "mean_basin_volumes_Å3": {"C": 9.5, "H": 6.1, "O": 16.1, "S": 16.1, "Br": 35.5}}, "ground_state": {"method": "r²SCAN+rVV10", "program": "our DFT code", "energy_above_hull_meV_per_atom": 268, "magnetic_order": "none"}, "notes_on_the_results": {"notes": ["The remaining notes are on the crystal's structure and ground state.", "The crystal's relaxation moved far from the starting structure.", "Its volume ends 9% smaller and its cell's b ends 6% shorter than in the measured structure from which it began. The calculation leaves out thermal and zero-point expansion."]}, "run_times": {"this_property": ["Our DFT code, r²SCAN+rVV10 single point with Bader charges (58 atoms, 75 k-points): 75 s on 16 vCPUs (Intel Xeon)."]}}